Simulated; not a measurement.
{"molecule": "GeCl2(OH2)", "what": "The cross section and rate for the ionisation of aquadichlorogermanium by electrons, with its polarisability, in the gas", "formula": "H2Cl2GeO", "ligands": {"OH2": "aqua"}, "about": "Each species is calculated as one molecule in vacuum, in its lowest form found. Molecules are chosen to fill series, and some have never been made.", "series": ["The ions of MCl2(OH2), in the gas", "The ions of GeCl2L (L neutral), in the gas"], "method": {"structure": "The lowest form found of the neutral, a singlet, from starts that the learned potential OrbMol-v2 proposed. It was relaxed in ωB97X-D3(BJ), in PySCF.", "cross_section": "The binary-encounter-Bethe (BEB) model of Kim and Rudd (Phys. Rev. A 50, 3954), a formula with no fitted constant, on the binding and kinetic energies of Hartree–Fock orbitals from PySCF 2.15.1. Those are in def2-TZVP. The level with the largest share (94%) of the orbital that ωB97X-D3(BJ)'s ion lacks is moved to ωB97M-V's vertical ionisation energy, as is any that lies above that, and the others keep Hartree–Fock's energies, which are often too deep. The rates depend strongly on those levels, so they're rougher than the peak. It's the total over all the ions that a collision gives, but leaves out excitation followed by autoionisation. Orbitals of like energies are listed together. Atoms beyond Ne have that basis uncontracted, and SBKJC core potentials, after Huo and Kim (Chem. Phys. Lett. 319, 576). Ionisation from those cores is left out.", "on_G₀W₀'s_levels": "The same sum, on ωB97X-D3(BJ)'s orbitals in that basis, with their binding energies from PySCF's G₀W₀ (density-fitted, by analytic continuation), and with no level moved. Each estimates a band of the photoelectron spectrum, without spin–orbit coupling, though beyond about 20 eV a real band often breaks up into satellites. Levels that DFT puts deeper than 40 eV only keep DFT's energies, and are marked so. A level's make-up is Löwdin's, in the free atoms' orbitals.", "dipole_and_polarisability": "ωB97M-V without its VV10 term, in PySCF, with all electrons in x2c-TZVPPall and diffuse functions. The polarisability is the electronic part alone, from the dipole in small static fields."}, "checks_against_measurements": ["On 13 measured peak cross sections of main-group molecules (etchants, CO2 and halides of Si, Ga, Ge and Sn), BEB on Hartree–Fock's levels is off by a mean of 1.54 Å² (20.6%), and it misses the limits that were set beforehand (20% in values, 50% in their differences, and 85% of those with the right sign). Its mean signed error is -9.8%, and its largest is 3.71 Å². Its differences between related molecules are 38% off, and 10 of the 11 that are clearly not zero have the right sign. On those 13, BEB on G₀W₀'s levels is off by 22.7%, and misses the limits too. On 7 more (alcohols, oxides of nitrogen and C2H2), which are too few to judge, the two are off by 12.5% and 20.6%, or 16.1% and 19.5% with a rough value for SiMe4.", "The rates, and the cross sections away from the peak, aren't checked.", "On 240 measured photoelectron bands up to 20 eV, of 50 small closed-shell molecules with no metal (matched in order), G₀W₀ is off by a mean of 0.24 eV (1.6%) and at most 1.0 eV, which passes the limit of 3% that was set beforehand. On 58 measured first bands of closed shells, many with heavy atoms, G₀W₀ is off by a mean of 0.15 eV (1.3%) and at most 0.5 eV, which passes the limit of 3% that was set beforehand. Radicals' aren't checked.", "On 16 measured polarisabilities (of hydrides, halides, three metallocenes and OsO4), ωB97M-V is off by a mean of 0.31 Å³ (3.6%), which passes the limit of 6% that was set beforehand, as do its trends. It had no case like this one, so this counts as unchecked."], "vertical_ionisation_energy_eV": {"ωB97M-V": 9.9, "PBE0-D3(BJ)": 9.77, "r²SCAN-D4": 9.71, "B2GP-PLYP-D3(BJ)": 9.87, "CCSD(T)": 9.99}, "Hartree–Fock_orbitals_[binding_eV,kinetic_eV,electrons]": [[10.1, 19.4, 2, "moved to the ionisation energy"], [11.8, 24.2, 2], [12.3, 23.4, 2], [12.6, 25.6, 2], [13.1, 20.5, 2], [13.8, 21.6, 2], [15.9, 44.3, 2], [17.8, 49.4, 2], [19.3, 33.5, 2], [21.6, 49.1, 2], [28.8, 14.7, 2], [29.4, 13.4, 2], [39.0, 71.2, 2], [561.8, 794.4, 2]], "BEB_cross_section_Å²": {"10 eV": 0.0171, "12 eV": 0.396, "15 eV": 1.91, "20 eV": 4.66, "30 eV": 8.38, "50 eV": 11.3, "70 eV": 11.8, "100 eV": 11.3, "200 eV": 8.76, "500 eV": 5.05, "1000 eV": 3.04}, "its_peak": {"eV": 70, "Å²": 11.8}, "BEB_rate_coefficient_for_Maxwellian_electrons_m³_per_s": {"kT = 2 eV": {"value": 2.9e-16, "with_the_methods'_highest_and_lowest_ionisation_energies": [2.8e-16, 3.1e-16]}, "kT = 3 eV": {"value": 2.5e-15, "with_the_methods'_highest_and_lowest_ionisation_energies": [2.4e-15, 2.6e-15]}, "kT = 5 eV": {"value": 1.6e-14, "with_the_methods'_highest_and_lowest_ionisation_energies": [1.6e-14, 1.7e-14]}, "kT = 10 eV": {"value": 8.5e-14, "with_the_methods'_highest_and_lowest_ionisation_energies": [8.4e-14, 8.6e-14]}}, "on_G₀W₀'s_levels": {"G₀W₀_levels_[binding_eV,kinetic_eV,electrons,make-up]": [[10.0, 20.9, 2, "48% Cl 3p, 27% Ge 4s"], [11.1, 24.5, 2, "99% Cl 3p"], [11.6, 23.7, 2, "99% Cl 3p"], [11.8, 28.9, 2, "83% Cl 3p"], [12.3, 20.6, 2, "85% Cl 3p"], [13.0, 21.6, 2, "82% Cl 3p"], [14.4, 47.9, 2, "68% O 2p"], [16.2, 52.1, 2, "66% O 2p"], [17.6, 24.7, 2, "39% Ge 4s, 28% O 2p"], [20.4, 50.0, 2, "70% O 2p, 27% H 1s"], [24.1, 14.8, 2, "90% Cl 3s"], [24.9, 13.4, 2, "82% Cl 3s"], [34.1, 71.6, 2, "70% O 2s, 24% H 1s"], [525.2, 793.8, 2, "100% O 1s", "DFT's"]], "BEB_cross_section_Å²": {"10 eV": 0.00208, "12 eV": 0.512, "15 eV": 2.42, "20 eV": 5.52, "30 eV": 9.65, "50 eV": 12.7, "70 eV": 13.1, "100 eV": 12.5, "200 eV": 9.62, "500 eV": 5.51, "1000 eV": 3.3}, "its_peak": {"eV": 67, "Å²": 13.1}, "BEB_rate_coefficient_for_Maxwellian_electrons_m³_per_s": {"kT = 2 eV": 3.5e-16, "kT = 3 eV": 3e-15, "kT = 5 eV": 2e-14, "kT = 10 eV": 9.8e-14}, "agreement": "Its first level, at 9.99 eV, is 1% above ωB97M-V's vertical ionisation energy. Its peak is 12% above that on Hartree–Fock's levels, and its rate at kT = 3 eV is 22% above theirs."}, "in_ωB97M-V": {"dipole_moment_D": 2.6, "mean_polarisability_Å³": 10.5}, "atoms_in_ωB97X-D3(BJ)_Å": "Ge 0.000 0.000 0.000; Cl -0.813 0.315 -2.050; Cl 0.035 2.120 0.683; O 2.025 0.465 -0.931; H 2.199 1.363 -0.613; H 1.808 0.551 -1.871", "run_times": ["ωB97X-D3(BJ) relaxations of a neutral species, with its vibrations, and its single points in four functionals and with spin–orbit coupling, and its ions at that structure, its Hartree–Fock orbitals and its dipole in small fields, in PySCF (6 atoms): 296 s on 4 vCPUs (AMD EPYC).", "ωB97X-D3(BJ) single points of a neutral and its cation, with the neutral's Hartree–Fock orbitals and G0W0 levels, in PySCF (6 atoms): 58 s on 4 vCPUs (Intel Xeon)."]}